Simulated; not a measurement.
{"formula": "Ta3SiC2", "space_group": "P6_3/mmc", "property": "optical response and colour of a metal", "method": {"name": "r²SCAN", "program": "dft", "known_error": "In our tests on 21 metals, its reflectance near 633 nm missed the measured one by 4 percentage points in the median, but by 19 to 28 in copper, TiN and AuAl₂, and in an earlier test by 38 in VN."}, "notes": ["The spectrum is that of independent particles, without local fields or spin–orbit coupling. The free electrons' damping isn't calculated, but taken as 0.1 eV. The transitions between bands are smeared by 0.1 eV, and their lifetimes, which would smooth peaks and dips, are left out.", "A reflectance is a flat surface's at normal incidence, and the colour is that of its mirror reflection in daylight. They and ε are means over polarisations. The film is free-standing and has that mean ε, and the sunlight is AM1.5G. The sphere is far smaller than the wavelength, and a value for a range is a mean over photon energy.", "The lowest plasmon is taken as the first energy at which ε₁ rises through zero with an ε₂ under 2, or under 5 if that zero is sharp. The strongest peak of energy loss can lie far higher. Over 8 eV ε₁ often grazes zero, so the plasmon can be many eV wide, and another zero could have counted. Its energy hasn't been tested against measurement."], "values": {"unscreened_plasma_energy_of_free_electrons_eV": 4.97, "least_unscreened_plasma_energy_over_polarisations_eV": 4.67, "polarisation_of_plasmon_and_onset": "along c", "lowest_plasmon_eV": 22.55, "interband_onset_eV": null, "reflectance_percent": {"450 nm": 58, "550 nm": 56, "633 nm": 59, "650 nm": 59}, "permittivity_at_633_nm": {"ε1": -3.7, "ε2": 22}, "interband_ε2": {"0.5 eV": 80, "0.75 eV": 69, "1 eV": 48, "1.25 eV": 31, "1.5 eV": 24, "2 eV": 21, "3 eV": 12, "5 eV": 10}, "plasmonic_quality_−ε1/ε2_at_633_nm": 0.17, "colour_CIELAB": {"L*": 80, "a*": 2, "b*": -1, "C*": 2}, "sunlight_absorbed_by_an_opaque_piece_percent": 36, "daylight_through_a_10_nm_film_percent": 22, "width_of_hyperbolic_range_eV": 0.0, "absorption_of_a_small_sphere_in_water_um2_per_um3": {"400 to 700 nm": 15, "700 to 1350 nm": 4.6}, "mean_interband_ε2_from_800_to_2500_nm": 50}, "structure": {"cell": {"a": 3.155, "c": 17.813}, "sites": [["Ta", "2a", 0, 0, 0], ["Ta", "4f", "1/3", "2/3", 0.1415], ["Si", "2b", 0, 0, 0.25], ["C", "4f", "1/3", "2/3", 0.5728]], "relaxed_in": "r²SCAN", "starting_structure": "a calculated one from the Open Quantum Materials Database"}, "ground_state": {"method": "r²SCAN", "program": "dft", "energy_above_hull_meV_per_atom": 77, "magnetic_order": "none"}, "notes_on_the_results": {"notes": ["The free electrons' plasma energy is 4.97 eV (4.7 across c and 5.5 along c). The plasmon is given for light polarised along c, where the crystal conducts best. That polarisation's ε₁ first rises through zero at 3.37 eV, but with an ε₂ of 8.0 that is too damped to count as a plasmon. The lowest zero that is sharp, or has little loss, is the plasmon at 22.55 eV.", "Up to 8 eV, the mean ε₂ of the transitions between bands has a local peak of 12 at 3.9 eV. For light polarised along c, the ε₂ of the transitions between bands is already over 1 at 0.3 eV, the lowest energy that is looked at, so no onset is given. A clear window, in which it stays under 1 just above the plasmon, is looked for only where the plasmon lies under 5 eV.", "At 633 nm, depending on the polarisation, it reflects 56% across c and 65% along c, a contrast of 9 points.", "Between 0.5 and 5 eV, a small sphere of it in water absorbs with its most prominent peak at 3.36 eV, where its cross-section for each volume is 34 μm² per μm³ and ε is −0.06 + 8.0i for the polarisation that absorbs most. By 5 eV that cross-section has risen further, to 42. The sphere's plasmon needs ε₁ near −3.5 and a small ε₂.", "From 4.47 eV to 4.84 eV, ε₁ is negative for one polarisation and positive for another, and that is the widest of several such stretches. But to count as hyperbolic it has to be larger in size than ε₂ in both, and no such range is 0.05 eV wide. Within that stretch it comes nearest at 4.72 eV, where ε is −0.44 + 9.8i across c and 4.1 + 11i along c."]}, "run_times": {"this_property": ["r²SCAN single point with independent-particle optics (12 atoms, 588 k-points, 79 empty bands): 18 min on 4 vCPUs (AMD EPYC)."]}}